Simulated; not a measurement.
{"formula": "In2Ga7Sn", "space_group": "Cmmm", "property": "electric field gradients and quadrupole couplings", "method": {"name": "r²SCAN", "program": "dft", "known_error": "In our tests on 74 crystals, 83 quadrupole couplings of various elements lay typically 10% from the measured ones, and within 25% four times in five, though small ones can be far off."}, "notes": ["The gradients are for atoms at rest. Vzz is the tensor's principal value of largest size. A coupling is the size of eQVzz/h, for the isotope's tabulated quadrupole moment Q (Stone, IAEA, INDC(NDS)-0833, 2021). A site's number counts its element's sites in the structure's order.", "Spin–orbit coupling is left out, which can move the gradients at and beside In and Sn. In our tests it moved some heavy elements' by next to nothing, and Bi's in Bi₂Se₃ by over half.", "The remaining notes are on the crystal's structure and ground state.", "r²SCAN puts grey tin, the reference for Sn, about 0.1 eV per atom too far below white tin, the metal (against the real difference in Mehl et al., arXiv:2010.07168). So a metal's formation energy can be about 0.1 eV too high for each Sn atom, as our fit to measured intermetallics also finds, with a wide scatter. That changes its energy above the hull only where elemental Sn is a competing phase."], "caution": "Some of these results are doubtful; see the notes after them.", "values": {"sites": {"In": {"Vzz_1e21_V_per_m2": -6.12, "asymmetry": 0.29, "isotope": "115In", "quadrupole_coupling_size_MHz": 114, "highest_NQR_line_MHz": 18.9}, "Ga1": {"Vzz_1e21_V_per_m2": 5.15, "asymmetry": 0.37, "Vzz_axis": "along c", "isotope": "69Ga", "quadrupole_coupling_size_MHz": 21.3, "highest_NQR_line_MHz": 10.9}, "Ga2": {"Vzz_1e21_V_per_m2": 3.09, "asymmetry": 0.16, "Vzz_axis": "along c", "isotope": "69Ga", "quadrupole_coupling_size_MHz": 12.8, "highest_NQR_line_MHz": 6.41}, "Ga3": {"Vzz_1e21_V_per_m2": -4.68, "asymmetry": 0.27, "Vzz_axis": "towards a neighbouring Ga", "isotope": "69Ga", "quadrupole_coupling_size_MHz": 19.3, "highest_NQR_line_MHz": 9.79}, "Sn": {"Vzz_1e21_V_per_m2": 7.03, "asymmetry": 0.39}}}, "structure": {"cell": {"a": 8.089, "b": 16.561, "c": 3.283}, "sites": [["In", "4i", 0, 0.2762, 0], ["Ga", "2a", 0, 0, 0], ["Ga", "4j", 0, 0.134, 0.5], ["Ga", "8p", 0.2344, 0.3998, 0], ["Sn", "2c", 0.5, 0, 0.5]], "relaxed_in": "r²SCAN", "starting_structure": "a calculated one from the Alexandria database"}, "ground_state": {"method": "r²SCAN", "program": "dft", "energy_above_hull_meV_per_atom": 129, "magnetic_order": "none"}, "notes_on_the_results": {"notes": ["By Löwdin's projections, Ga1's p orbital along the axis of Vzz holds 0.55 electrons, and the two across it 0.66 each on average; Ga2's p orbital along the axis of Vzz holds 0.59 electrons, and the two across it 0.68 each on average; Ga3's p orbital along the axis of Vzz holds 0.68 electrons, and the two across it 0.58 each on average. These counts move charge from anions to cations, so they compare only between sites with like neighbours, and to about 0.03 electron. In our tests an imbalance of under 0.2 electron followed the gradient poorly.", "At In and Sn, a coarser mesh of k-points may change the gradient by up to a quarter, or by 0.04 × 10²¹ V/m² where it is small.", "The remaining notes are on the crystal's structure and ground state.", "The crystal's relaxation moved far from the starting structure."]}, "run_times": {"this_property": ["r²SCAN single point with electric field gradients, 2 runs (10 atoms): 20 s (864 k-points) and 32 s (1,800 k-points) on 16 vCPUs (Intel Xeon).", "r²SCAN single point (10 atoms, 384 k-points): 53 s on 4 vCPUs (Intel Xeon).", "Together these used 17 vCPU-minutes."]}}